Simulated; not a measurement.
{"formula": "CuAgAu6", "space_group": "P4/mmm", "property": "optical response and colour of a metal", "method": {"name": "r²SCAN", "program": "dft", "known_error": "In our tests on 21 metals, its reflectance near 633 nm missed the measured one by 4 percentage points in the median, but by 19 to 28 in copper, TiN and AuAl₂, and in an earlier test by 38 in VN."}, "notes": ["The spectrum is that of independent particles, without local fields or spin–orbit coupling. The free electrons' damping isn't calculated, but taken as 0.1 eV. The transitions between bands are smeared by 0.1 eV, and their lifetimes, which would smooth peaks and dips, are left out.", "A reflectance is a flat surface's at normal incidence, and the colour is that of its mirror reflection in daylight. They and ε are means over polarisations. The film is free-standing and has that mean ε, and the sunlight is AM1.5G. The sphere is far smaller than the wavelength, and a value for a range is a mean over photon energy.", "r²SCAN puts the filled d bands of Au too high, so any transitions from them begin too low, in a true metal by some tenths of an eV.", "The lowest plasmon is taken as the first energy at which ε₁ rises through zero with an ε₂ under 2, or under 5 if that zero is sharp."], "values": {"unscreened_plasma_energy_of_free_electrons_eV": 7.73, "least_unscreened_plasma_energy_over_polarisations_eV": 7.46, "polarisation_of_plasmon_and_onset": "none, as they are those of the mean ε", "lowest_plasmon_eV": null, "interband_onset_eV": null, "reflectance_percent": {"450 nm": 44, "550 nm": 58, "633 nm": 84, "650 nm": 88}, "permittivity_at_633_nm": {"ε1": -10, "ε2": 3.3}, "interband_ε2": {"0.5 eV": 68, "0.75 eV": 17, "1 eV": 6.8, "1.25 eV": 3.4, "1.5 eV": 1.9, "2 eV": 2.9, "3 eV": 7.9, "5 eV": 4.4}, "plasmonic_quality_−ε1/ε2_at_633_nm": 3.1, "colour_CIELAB": {"L*": 83, "a*": 11, "b*": 17, "C*": 20}, "sunlight_absorbed_by_an_opaque_piece_percent": 20, "daylight_through_a_10_nm_film_percent": 53, "width_of_hyperbolic_range_eV": 0.0, "absorption_of_a_small_sphere_in_water_um2_per_um3": {"400 to 700 nm": 32, "700 to 1350 nm": 0.8}, "mean_interband_ε2_from_800_to_2500_nm": 13}, "structure": {"cell": {"a": 4.099, "c": 7.988}, "sites": [["Cu", "1a", 0, 0, 0], ["Ag", "1b", 0, 0, 0.5], ["Au", "1c", 0.5, 0.5, 0], ["Au", "1d", 0.5, 0.5, 0.5], ["Au", "4i", 0, 0.5, 0.2412]], "relaxed_in": "r²SCAN", "starting_structure": "a calculated one from the Alexandria database"}, "ground_state": {"method": "r²SCAN", "program": "dft", "energy_above_hull_meV_per_atom": 9, "magnetic_order": "none"}, "notes_on_the_results": {"notes": ["The free electrons' plasma energy is 7.73 eV (7.9 across c and 7.5 along c). The mean ε₁ first rises through zero at 5.76 eV, but with an ε₂ of 4.1 that is too damped to count as a plasmon. With such a loss a zero counts only if its width is under a fifth of its energy, and this one's width is more than that energy. The mean ε has no plasmon up to 24 eV.", "Up to 8 eV, the mean ε₂ of the transitions between bands has a local peak of 8.3 at 3.3 eV. It is already over 1 at 0.3 eV, the lowest energy that is looked at, so no onset is given.", "The absorption of a small sphere of it in water has no strong, clear peak between 0.5 and 5 eV, but rises to 79 μm² per μm³ by 5 eV. The sphere's plasmon needs ε₁ near −3.5 and a small ε₂."]}, "run_times": {"this_property": ["r²SCAN single point with independent-particle optics (8 atoms, 432 k-points, 121 bands, k·p interpolation between the k-points): 1.9 min on 4 vCPUs (AMD EPYC)."]}}